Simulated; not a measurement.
{"formula": "Co3Ni4Ir2", "space_group": "C2/m", "property": "electric field gradients and quadrupole couplings", "method": {"name": "r²SCAN", "program": "our DFT code", "known_error": "These runs use our DFT code's usual PAW data, as the ground state did."}, "notes": ["The gradients are for atoms at rest. Vzz is the tensor's principal value of largest size. A coupling is the size of eQVzz/h, for the isotope's tabulated quadrupole moment Q (Stone, IAEA, INDC(NDS)-0833, 2021). A site's number counts its element's sites in the structure's order.", "Spin–orbit coupling is left out, which can move the gradients at and beside Ir. In our tests it moved some heavy elements' by next to nothing, and Bi's in Bi₂Se₃ by over half.", "The gradients are those of the magnetic state, whose order, uneven filling of the orbitals or slight distortion can give a site a gradient or an asymmetry that the structure's symmetry forbids. Where it makes a site's atoms differ, the largest is given. An NQR line leaves out the hyperfine field of that order, which would split it.", "The remaining notes are on the crystal's structure and ground state.", "r²SCAN puts the magnetic metals Cr, Fe and Co too low in energy beside many of their compounds, so one that has been made can seem unstable, most of all where that element is among its competing phases.", "The magnetic orders were compared without spin–orbit coupling, which is strong on Ir, and can change which is lowest.", "r²SCAN can give a metal moments that are too large, or that the real one lacks, and can choose the wrong order."], "caution": "Some of these results are doubtful; see the notes after them.", "structure": {"cell": {"a": 8.104, "b": 3.622, "c": 7.612, "beta": 110.31}, "sites": [["Co", "2a", 0, 0, 0], ["Co", "4i", 0.34, 0, 0.4471], ["Ni", "4i", -0.0004, 0, 0.6664], ["Ni", "4i", 0.3328, 0, 0.1112], ["Ir", "4i", 0.3299, 0, 0.7721]], "relaxed_in": "r²SCAN", "starting_structure": "a calculated one from the Alexandria database"}, "values": {"sites": {"Co1": {"Vzz_1e21_V_per_m2": -2.19, "asymmetry": 0.32, "isotope": "59Co", "quadrupole_coupling_size_MHz": 22.2, "highest_NQR_line_MHz": 4.71}, "Co2": {"Vzz_1e21_V_per_m2": 1.99, "asymmetry": 0.4, "isotope": "59Co", "quadrupole_coupling_size_MHz": 20.2, "highest_NQR_line_MHz": 4.26}, "Ni1": {"Vzz_1e21_V_per_m2": 1.14, "asymmetry": 0.95, "isotope": "61Ni", "quadrupole_coupling_size_MHz": 4.45, "highest_NQR_line_MHz": 2.54}, "Ni2": {"Vzz_1e21_V_per_m2": -3.16, "asymmetry": 0.05, "isotope": "61Ni", "quadrupole_coupling_size_MHz": 12.4, "highest_NQR_line_MHz": 6.2}, "Ir": {"Vzz_1e21_V_per_m2": 2.16, "asymmetry": 0.95, "Vzz_axis": "at 62° to its shortest bond (to Co)", "isotope": "191Ir", "quadrupole_coupling_size_MHz": 42.6, "highest_NQR_line_MHz": 24.3}}}, "ground_state": {"method": "r²SCAN", "program": "our DFT code", "energy_above_hull_meV_per_atom": 28, "magnetic_order": "ferromagnetic"}, "notes_on_the_results": {"notes": ["By Löwdin's projections in our DFT code, Ir's d orbitals hold 8.12 electrons, and dxy + dx²−y² − (dxz + dyz)/2 − dz² is +0.03, with z along the axis of Vzz. These counts move charge from anions to cations, so they compare only between sites with like neighbours, and to about 0.03 electron. A positive imbalance makes Vzz more positive, but uneven p orbitals, which aren't counted, often outweigh it.", "The gradient at Ir is less sure than the known error says.", "The gradient at Ni1 and Ni2 is less sure than the known error says. In our repeats of gradients over 0.3 × 10²¹ V/m² that passed our other checks, our DFT code's and VASP's sizes differed by over a quarter at 17 of 48 sites of Ni, against 4% of the sites of most other elements.", "At Co1, Co2, Ni1 and Ni2, a coarser mesh of k-points may change the gradient by up to a quarter, or by 0.04 × 10²¹ V/m² where it is small.", "Where the asymmetry is near 1, Vzz's sign and axis say little."]}, "run_times": {"this_property": ["Our DFT code, r²SCAN single point with electric field gradients (9 atoms, 3,888 k-points, spin-polarised): 4.9 min on 16 vCPUs (Intel Xeon).", "Our DFT code, r²SCAN single point with electric field gradients on a coarser k-mesh as a check (9 atoms, 1,944 k-points, spin-polarised): 66 s on 16 vCPUs (Intel Xeon).", "Our DFT code, r²SCAN single point (9 atoms, 864 k-points, spin-polarised): 2.1 min on 16 vCPUs (Intel Xeon).", "Together these used 2.2 vCPU-hours."]}}